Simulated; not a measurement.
{"formula": "HfTiZn", "space_group": "P4/mmm", "property": "plasma frequency and Fermi velocity", "method": {"name": "r²SCAN", "program": "The DFT code and BoltzTraP2 26.3.1", "known_error": "In our tests on 28 metals, its plasma frequencies missed the measured ones by 13% in the median and were mostly too high, most of all in the magnets Fe and FeSn, at 1.7 and 2.6 times the measured."}, "notes": ["BoltzTraP2 interpolated the bands from 198 irreducible k-points. The sums over the Fermi surface are at 300 K, without spin–orbit coupling. The plasma frequency is Drude's, unscreened. All electrons are taken to have one mean free path λ, which isn't calculated. Correlations that make electrons heavier are left out."], "caution": "The crystal's structure or ground state is in some doubt; see the notes after the results.", "values": {"plasma_frequency_eV": 3.7, "rms_fermi_velocity_1e5_m_per_s": 3.33, "resistivity_times_mean_free_path_1e-16_ohm_m2": 13.1, "lowest_plasma_frequency_eV": 2.65, "highest_plasma_frequency_eV": 4.13, "resistivity_times_mean_free_path_along_best_axis_1e-16_ohm_m2": 10.7, "resistivity_times_mean_free_path_along_worst_axis_1e-16_ohm_m2": 23.9}, "structure": {"cell": {"a": 3.151, "c": 10.768}, "sites": [["Hf", "2g", 0, 0, 0.3298], ["Ti", "2h", 0.5, 0.5, 0.1511], ["Zn", "1a", 0, 0, 0], ["Zn", "1d", 0.5, 0.5, 0.5]], "relaxed_in": "r²SCAN", "starting_structure": "a calculated one from the Open Quantum Materials Database"}, "ground_state": {"method": "r²SCAN", "program": "dft", "energy_above_hull_meV_per_atom": 18, "magnetic_order": "none"}, "notes_on_the_results": {"notes": ["The plasma frequency is 4.13 eV in the ab plane and 2.65 along c, with a root mean square of 3.70. On their own k-mesh, these sums have 0.84 states per eV and atom at the Fermi level.", "The resistivity times λ is 10.7 × 10⁻¹⁶ Ω m² in the ab plane and 23.9 along c, with a harmonic mean of 13.1.", "The remaining notes are on the crystal's structure and ground state.", "Another structure of this formula, one from OQMD in space group P4/nmm, lies 9 meV per atom below the crystal."]}, "run_times": {"this_property": ["r²SCAN single point with band energies, 3 runs (6 atoms, 400 k-points): from 19 s (bands at 84 k-points) to 31 s (bands at 320 k-points) on 4 vCPUs (AMD EPYC), summing to 78 s.", "BoltzTraP2, band interpolation and Boltzmann transport, 2 runs (6 atoms, 4 bands): 3 s (84 irreducible k-points) and 3 s (198 irreducible k-points) on 4 vCPUs (Intel Xeon).", "Together these used 5.6 vCPU-minutes."]}}